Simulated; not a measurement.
{"formula": "Pd8AuBi2", "space_group": "Imm2", "property": "plasma frequency and Fermi velocity", "method": {"name": "r²SCAN", "program": "The DFT code and BoltzTraP2 26.3.1", "known_error": "In our tests on 28 metals, its plasma frequencies missed the measured ones by 13% in the median and were mostly too high, most of all in the magnets Fe and FeSn, at 1.7 and 2.6 times the measured."}, "notes": ["BoltzTraP2 interpolated the bands from 454 irreducible k-points. The sums over the Fermi surface are at 300 K, without spin–orbit coupling. The plasma frequency is Drude's, unscreened. All electrons are taken to have one mean free path λ, which isn't calculated. Correlations that make electrons heavier are left out."], "structure": {"cell": {"a": 4.408, "b": 12.781, "c": 6.773}, "sites": [["Pd", "2a", 0, 0, 0], ["Pd", "2b", 0, 0.5, 0.2104], ["Pd", "4d", 0, 0.1556, 0.7066], ["Pd", "4d", 0, 0.1929, 0.2189], ["Pd", "4d", 0, 0.3523, 0.9354], ["Au", "2a", 0, 0, 0.4203], ["Bi", "4d", 0, 0.3483, 0.4945]], "relaxed_in": "r²SCAN", "starting_structure": "a calculated one from the Alexandria database"}, "values": {"plasma_frequency_eV": 3.64, "rms_fermi_velocity_1e5_m_per_s": 3.98, "resistivity_times_mean_free_path_1e-16_ohm_m2": 16.9, "lowest_plasma_frequency_eV": 3.35, "highest_plasma_frequency_eV": 3.82, "resistivity_times_mean_free_path_along_best_axis_1e-16_ohm_m2": 15.4, "resistivity_times_mean_free_path_along_worst_axis_1e-16_ohm_m2": 20.2}, "ground_state": {"method": "r²SCAN", "program": "dft", "energy_above_hull_meV_per_atom": 60, "magnetic_order": "none"}, "notes_on_the_results": {"notes": ["The plasma frequency is 3.82 eV along c, 3.72 along a and 3.35 along b, with a root mean square of 3.64. On their own k-mesh, these sums have 0.55 states per eV and atom at the Fermi level.", "The resistivity times λ is 15.4 × 10⁻¹⁶ Ω m² along c, 15.8 along a and 20.2 along b, with a harmonic mean of 16.9.", "The remaining notes are on the crystal's structure and ground state.", "Another structure of this formula, one from Alexandria in space group C2/m, lies 26 meV per atom below the crystal."]}, "run_times": {"this_property": ["r²SCAN single point with band energies, 5 runs (11 atoms, 243 k-points): from 24 s (bands at 188 k-points) to 69 s (bands at 320 k-points) on 16 vCPUs (Intel Xeon), summing to 4.1 min.", "BoltzTraP2, band interpolation and Boltzmann transport, 3 runs (11 atoms, 6 bands): from 5 s (77 irreducible k-points) to 5 s (454 irreducible k-points) on 4 vCPUs (AMD EPYC), summing to 15 s.", "Together these used 66 vCPU-minutes."]}}